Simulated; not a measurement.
{"material": "amorphous Sb₁₂Ge₁₁Se₇₇", "family": "infrared chalcogenide glasses", "design": {"base": "Se", "second": "Ge", "second_percent": 11, "third": "Sb", "third_percent": 12, "fourth": null, "fourth_percent": 0}, "nominal_atomic_percent": {"Ge": 11.0, "Sb": 12.0, "Se": 77.0}, "method": "One cell of this glass, which learned potentials quenched from the melt and DFT then relaxed. One cell's values scatter about the glass's. The melts were cooled under a load, which was chosen to bring six trial glasses near their measured densities. So fast a quench leaves more disorder than a real glass has, and the composition may really crystallise or unmix. VASP then calculated the cells in r²SCAN+rVV10 at one k-point, without spin. A cell counts as relaxed if no force is over 0.15 eV/Å. A learned potential proposes how the ions follow a strain or a field, and directions in which it slides are pinned. That can leave one cell's modulus a fifth too high. The moduli are Voigt's averages, an upper bound. Neighbours are counted within 0.4 Å of the sum of their covalent radii but not across four-membered rings, and their means are over the atoms. The mean bond length averages each kind of bond's median. The formation energy is from the elements' crystals and molecules, whose runs had their own cutoff and k-meshes, with no correction. The electrons' responses are plain r²SCAN's. The spectrum is of independent electrons on a finer mesh, with the empty bands raised by HSE06's shift. Tauc's line is fitted where α is 100,000 to 400,000 per cm. The index is at 1550 nm, from that spectrum alone. The index leaves out the defects' absorption, below the Tauc gap or under 0.25 eV in r²SCAN. A nearly gapless cell's index can be a fifth from the others'.", "check_against_measurements": {"summary": "Against measurements on chalcogenide films and glasses, this method's mean error, and its root-mean-square error in a change, were: density 3% low and 4% (32 cases, and 1 with no value); Young's modulus 14% low and 20% (32 cases); index 7% high and 11% (18 cases); dielectric constant κ 4% high and 24% (8 cases, and 2 with no value); Tauc gap 22% low and 29% (27 cases). Over amorphous materials of all sorts, they were 1% high and 2% for 50 bond lengths, and 1% high and 13% for 53 coordination numbers. Between like materials the Tauc gap did no better than predicting no change. There were too few cases to judge dielectric constant κ. No formation energy or thermal conductivity was compared.", "properties": {"density": {"bar": "met", "least_change_taken_as_resolved": "10%"}, "Young's modulus": {"bar": "missed, with an error in a change of 20%, against a bar of 13% and 44% for predicting no change", "least_change_taken_as_resolved": "22%"}, "refractive index": {"bar": "missed, with an error in a change of 11%, against a bar of 3.5% and 22% for predicting no change", "least_change_taken_as_resolved": "13%"}, "mean bond length": {"bar": "missed, with an error in a change of 2.7% among films, against a bar of 2% and 22% for predicting no change", "least_change_taken_as_resolved": "4%"}, "mean coordination number": {"bar": "missed, with an error in a change of 13% (15% among films), against a bar of 10% and 69% for predicting no change", "least_change_taken_as_resolved": "17%"}}, "failed": {"Tauc gap, between like materials": "an error in a change of 29%, against a bar of 9% and 24% for predicting no change"}}, "atoms_in_the_cell": {"Ge": 11, "Sb": 12, "Se": 77}, "density_g_per_cm3": 4.52, "youngs_modulus_gpa": 13.491, "mean_coordination": 2.38, "mean_bond_length_angstrom": 2.457, "formation_energy_ev_per_atom": -0.073, "bulk_modulus_gpa": 10.743, "shear_modulus_gpa": 5.226, "failures": [], "structure_from_the_learned_potential": {"cubic_cell_side_angstrom": 14.458, "positions_angstrom": {"Ge": [[3.208, 14.276, 10.875], [1.972, 2.222, 5.886], [6.902, 1.314, 0.542], [7.008, 1.575, 7.26], [7.683, 4.699, 14.413], [2.774, 11.253, 9.092], [8.671, 6.677, 10.099], [8.566, 12.637, 1.175], [11.809, 12.946, 9.837], [1.824, 7.966, 8.305], [6.437, 10.503, 3.421]], "Sb": [[13.015, 2.544, 0.148], [10.135, 1.901, 6.702], [2.659, 8.518, 4.2], [3.712, 7.239, 11.051], [11.128, 10.321, 7.379], [9.083, 4.616, 3.549], [12.103, 11.713, 1.939], [0.39, 4.785, 8.636], [13.918, 1.193, 8.256], [3.451, 2.214, 2.477], [1.428, 7.992, 0.465], [11.762, 6.597, 11.269]], "Se": [[2.068, 13.505, 8.949], [13.197, 13.954, 11.472], [7.203, 12.136, 13.76], [6.508, 3.756, 6.295], [9.004, 8.85, 5.661], [9.691, 13.282, 10.856], [13.436, 3.271, 11.689], [9.901, 8.443, 10.999], [11.211, 5.983, 4.225], [0.856, 0.479, 13.658], [2.372, 3.037, 8.053], [8.323, 12.934, 8.996], [8.66, 1.876, 8.905], [2.975, 10.74, 2.742], [11.052, 7.726, 7.589], [13.875, 9.605, 14.054], [1.269, 10.175, 7.62], [12.951, 3.497, 7.405], [7.315, 14.305, 2.313], [8.626, 1.508, 13.443], [4.946, 11.063, 8.207], [10.4, 8.075, 0.292], [11.3, 4.131, 13.458], [4.814, 0.734, 13.959], [0.897, 1.969, 2.791], [8.141, 10.595, 8.986], [10.516, 10.286, 14.092], [10.311, 8.13, 3.88], [12.131, 13.116, 4.153], [3.486, 4.633, 10.867], [0.851, 6.507, 6.692], [10.296, 2.309, 3.363], [9.918, 5.031, 0.737], [5.07, 0.412, 7.896], [5.174, 1.02, 10.19], [4.094, 7.46, 8.466], [1.119, 3.793, 4.305], [4.56, 7.227, 3.072], [12.952, 9.767, 5.587], [2.727, 4.289, 13.123], [12.911, 7.331, 9.037], [8.335, 7.841, 1.429], [3.981, 1.38, 4.898], [11.843, 14.069, 7.686], [14.121, 6.297, 14.023], [1.822, 1.514, 11.813], [4.009, 11.368, 6.003], [4.973, 10.588, 1.532], [11.941, 1.537, 11.246], [0.43, 0.436, 5.976], [8.72, 11.078, 2.983], [10.217, 4.909, 10.029], [8.275, 10.253, 12.69], [7.589, 3.434, 12.413], [6.658, 5.975, 11.281], [12.377, 3.192, 2.7], [6.571, 3.428, 1.633], [14.404, 12.799, 1.404], [1.136, 7.777, 10.586], [3.792, 14.326, 1.422], [3.572, 6.109, 14.245], [6.329, 4.993, 9.07], [13.859, 11.871, 5.128], [2.565, 10.66, 11.403], [0.362, 11.708, 13.784], [5.91, 12.233, 4.988], [6.31, 8.254, 4.341], [8.787, 4.369, 6.246], [10.718, 13.576, 0.75], [6.66, 10.068, 10.72], [6.813, 6.919, 14.305], [0.7, 7.46, 2.898], [0.309, 4.38, 0.848], [8.26, 0.502, 5.58], [12.595, 10.758, 9.579], [3.907, 12.432, 12.233], [7.448, 6.864, 8.074]]}}, "structure_relaxed_by_dft": {"cubic_cell_side_angstrom": 14.525, "positions_angstrom": {"Ge": [[3.317, 14.097, 10.84], [2.193, 2.149, 5.865], [6.993, 1.567, 0.584], [7.053, 1.458, 7.261], [7.84, 4.856, 0.048], [2.739, 11.163, 9.142], [8.653, 6.608, 10.088], [8.314, 12.812, 1.198], [11.953, 12.98, 10.06], [1.747, 7.942, 8.298], [6.432, 10.574, 3.538]], "Sb": [[12.989, 2.539, 0.497], [10.165, 1.861, 6.706], [2.799, 8.421, 4.294], [3.699, 7.168, 11.005], [11.187, 10.489, 7.544], [9.123, 4.852, 3.684], [11.919, 11.822, 1.972], [0.497, 4.693, 8.501], [14.178, 1.138, 8.29], [3.338, 2.682, 2.465], [1.512, 7.765, 0.498], [11.749, 6.696, 11.285]], "Se": [[2.039, 13.441, 8.984], [13.121, 14.237, 11.734], [6.876, 12.302, 13.904], [6.648, 3.652, 6.265], [9.005, 9.107, 5.727], [9.788, 13.394, 10.961], [13.35, 3.439, 11.775], [9.761, 8.356, 11.166], [11.225, 6.217, 4.396], [1.67, 0.416, 13.992], [2.632, 3.164, 7.95], [8.45, 12.979, 9.078], [8.672, 1.703, 8.943], [2.924, 10.827, 3.115], [11.057, 7.891, 7.663], [13.5, 9.661, 13.994], [1.216, 10.158, 7.625], [13.215, 3.363, 7.21], [6.919, 14.457, 2.263], [8.893, 1.663, 13.766], [4.971, 11.078, 8.417], [10.572, 7.836, 0.288], [11.629, 4.059, 13.43], [5.124, 1.472, 13.556], [0.898, 1.847, 2.734], [8.369, 10.64, 9.173], [11.11, 10.01, 13.712], [10.243, 8.3, 3.913], [12.275, 13.324, 4.085], [3.545, 4.552, 11.071], [0.73, 6.521, 6.657], [10.251, 2.441, 3.526], [10.003, 5.027, 0.993], [5.062, 0.312, 7.821], [5.355, 0.642, 10.172], [4.032, 7.447, 8.443], [1.199, 3.681, 4.239], [4.693, 7.325, 2.973], [12.915, 9.939, 5.647], [2.337, 4.446, 13.141], [12.909, 7.394, 9.062], [8.41, 8.14, 1.151], [4.175, 1.505, 4.665], [12.176, 14.012, 7.862], [14.034, 6.295, 14.26], [2.169, 1.384, 11.974], [4.099, 11.241, 6.151], [4.84, 10.812, 1.758], [12.205, 1.721, 10.71], [0.731, 0.322, 6.001], [8.662, 11.261, 2.946], [10.291, 4.915, 10.039], [7.674, 10.227, 12.974], [7.806, 3.511, 12.582], [6.655, 5.88, 11.275], [12.343, 3.32, 2.9], [6.574, 3.627, 1.722], [14.098, 12.916, 1.09], [1.098, 7.683, 10.585], [3.843, 0.388, 0.707], [3.417, 5.91, 0.106], [6.344, 4.86, 9.057], [13.943, 11.944, 5.025], [2.404, 10.545, 11.426], [14.412, 11.733, 13.543], [6.018, 12.204, 5.215], [6.45, 8.319, 4.345], [8.909, 4.302, 6.471], [10.475, 13.633, 0.72], [6.731, 10.144, 10.837], [6.994, 7.046, 14.124], [0.861, 7.354, 2.959], [0.269, 4.378, 0.983], [8.352, 0.394, 5.588], [12.644, 10.765, 9.856], [3.858, 12.257, 12.245], [7.352, 6.817, 8.088]]}}, "run_times": ["melt and quench on a learned NEP in LAMMPS, and an anneal on PET-MAD-S 1.6, 6 runs (100 atoms): 928 to 1,074 s each on 4 vCPUs (AMD EPYC).", "r²SCAN+rVV10 relaxation in VASP, 6 runs (100 atoms): 755 to 1,615 s each on 16 vCPUs (AMD EPYC, Intel Xeon).", "r²SCAN response to a field in VASP, 3 runs (100 atoms): 1,951 to 3,260 s each on 16 vCPUs (AMD EPYC).", "r²SCAN+rVV10 force constants in VASP, 3 runs (100 atoms): 519 to 710 s each on 16 vCPUs (AMD EPYC).", "r²SCAN+rVV10 elastic constants in VASP, 6 runs (100 atoms): 959 to 1,796 s each on 16 vCPUs (AMD EPYC).", "HSE06 levels in VASP, 4 runs (100 atoms): 193 to 242 s each on 16 vCPUs (AMD EPYC).", "r²SCAN optical spectrum in VASP, 4 runs (100 atoms): 446 to 734 s each on 16 vCPUs (AMD EPYC, Intel Xeon).", "r²SCAN response to a field in VASP, with no result: 102 s on 16 vCPUs (AMD EPYC)."]}